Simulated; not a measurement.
{"formula": "CsCeTeSe", "space_group": "P-3m1", "property": "relaxed structure and formation energy", "method": {"name": "r²SCAN+rVV10", "program": "dft"}, "notes": ["A learned potential took the relaxation's first steps, and DFT finished it. No distortion of lower symmetry was looked for, except any that an order of spins or orbitals brings, so the crystal may be unstable against one.", "The values with spin–orbit coupling rest on a further run, with no atom moved and the spins started along c. All the others leave it out.", "The hull is built from a list of measured and predicted phases of these elements, in the same method. Most of those were relaxed by a learned potential and then loosely by DFT, which in a few left the potential's cell as it was.", "A label such as Ce1 counts that element's sites, in the structure's order.", "The formation energy is relative to bcc Cs, fcc Ce, trigonal Te and trigonal Se.", "Our list of phases has no other structure of this formula, so none was compared.", "r²SCAN leaves the 4f electron of trivalent Ce at the Fermi level, which can make an insulator a metal. A partly filled 4f shell has several states in r²SCAN, and a calculation can end in one that is up to 0.1 eV per atom above the lowest.", "Its gap is called direct or indirect in the zone of the magnetic cell, which is twice as large as the crystal's primitive cell and folds its bands.", "r²SCAN+rVV10 can choose the wrong magnetic order, or give one to a crystal that really has none.", "The moment on Ce is the spin alone, without the orbital moment, which opposes the spin and is usually larger."], "caution": "Some of these results are doubtful; see the notes after them.", "structure": {"cell": {"a": 4.532, "c": 17.195}, "sites": [["Cs", "2d", "1/3", "2/3", 0.2362], ["Ce", "1a", 0, 0, 0], ["Ce", "1b", 0, 0, 0.5], ["Te", "2d", "1/3", "2/3", 0.6058], ["Se", "2d", "1/3", "2/3", 0.9108]], "relaxed_in": "r²SCAN+rVV10", "before_relaxation": {"source": "a calculated one from the Open Quantum Materials Database", "space_group": "P-3m1", "cell": {"a": 4.591, "c": 17.399}, "sites": [["Cs", "2d", "1/3", "2/3", 0.2363], ["Ce", "1a", 0, 0, 0], ["Ce", "1b", 0, 0, 0.5], ["Te", "2d", "1/3", "2/3", 0.6061], ["Se", "2d", "1/3", "2/3", 0.91]]}}, "values": {"formation_energy_eV_per_atom": -1.84, "energy_above_hull_meV_per_atom": 11, "cohesive_energy_eV_per_atom": 4.42, "band_gap_eV": 0.84, "gap_is_direct": true, "least_direct_gap_eV": 0.84, "density_g_per_cm3": 5.21, "volume_Å3_per_atom": 38.23, "magnetic_order": "antiferromagnetic", "kind_of_order_is_decided_in_this_method": false, "net_moment_μB_per_formula_unit": 0.0, "formation_energy_with_spin_orbit_eV_per_atom": -1.835, "band_gap_with_spin_orbit_eV": 0.75, "dimensions_of_bonding": 3, "is_polar": false, "nearest_neighbours_Å": {"Ce–Se": 3.03, "Ce–Te": 3.19, "Cs–Se": 3.64}, "neighbours": {"Cs": "3 Se at 3.64 Å and 3 Te at 3.77 Å [CsSe₃Te₃ trigonal prism]", "Ce1": "6 Se at 3.03 Å [CeSe₆ octahedron, angles 83 to 97°]", "Ce2": "6 Te at 3.19 Å [CeTe₆ octahedron]", "Te": "3 Ce at 3.19 Å and 3 Cs at 3.77 Å", "Se": "3 Ce at 3.03 Å and 3 Cs at 3.64 Å"}, "lowest_mixture_of_other_formulas": [{"formula": "CsCeSe2", "space_group": "R-3m", "share_of_atoms": 0.5, "formation_energy_eV_per_atom": -2.023, "structure_is_by_analogy": true}, {"formula": "CsCeTe2", "space_group": "R-3m", "share_of_atoms": 0.5, "formation_energy_eV_per_atom": -1.679, "structure_is_by_analogy": true}], "energy_above_that_mixture_meV_per_atom": 11}, "notes_on_the_results": {"notes": ["A run with spin–orbit coupling can settle in several states, so it was started both afresh and from the saved density of a run without the coupling. The start from the density gives the values with the coupling, since it ended 91 meV per Ce atom below the fresh start, which had a gap of 0.26 eV. These starts can't rule out a still lower state. Each run that read the density was on the DFT code, and its time includes a repeat of the run that saved it.", "The lowest orders that were compared lie within 1 meV per magnetic atom of each other, so in this method the crystal would order only below about 10 K, if at all, unless other pairs of spins couple more strongly.", "Through its 6 Se, Ce1 shares edges with 6 Ce. Through its 6 Te, Ce2 shares edges with 6 Ce. That count leaves out Cs.", "The magnetic order is undecided, since the lowest states are too close to rank with confidence.", "Beside the open 4f shell of trivalent Ce, the gap in r²SCAN+rVV10 usually opens at the 4f levels, and one of this size was typically a third of HSE06's in our tests."], "on_the_method": {"known_error": "On compounds with a large volume per atom in our tests, it missed measured formation enthalpies by 0.06 eV per atom and volumes by 1.7% on average. Its competing phases and elements may have used any of our builds. Put on one zero, their energies agreed within 0.13 meV per atom in nine of ten, but about one magnetic run in fifty ended in another state."}}, "run_times": {"relaxation_and_ground_state": ["The learned potential PET-MAD, first guess at the structure, which DFT may not use (8 atoms): 10 s on 4 vCPUs (AMD EPYC).", "r²SCAN+rVV10 single point, 3 runs (8 atoms, spin-polarised): from 78 s (72 k-points, light settings) to 1.8 min (36 k-points) on 4 vCPUs (Intel Xeon), summing to 4.5 min.", "r²SCAN+rVV10 single point, 7 runs (spin-polarised): from 22 s (16 atoms, 36 k-points, light settings) to 3.1 min (32 atoms, 18 k-points, light settings) on 16 vCPUs, summing to 11 min.", "r²SCAN+rVV10 relaxation, 5 runs (spin-polarised): from 63 s (8 atoms, 192 k-points, 2 steps) to 4.0 min (16 atoms, 96 k-points, 2 steps) on 16 vCPUs, summing to 11 min.", "r²SCAN+rVV10 single point (8 atoms, 72 k-points, light settings): 9 s on 4 vCPUs (Intel Xeon).", "r²SCAN+rVV10 single point with band energies, 3 runs (16 atoms, spin-polarised): from 74 s (24 k-points, bands at 13 k-points) to 4.1 min (96 k-points, bands at 80 k-points) on 16 vCPUs (Intel Xeon), summing to 9.0 min.", "r²SCAN+rVV10+SOC single point with band energies, 2 runs (16 atoms, 24 k-points): 61 min (bands at 13 k-points) and 1.9 h (with a search for the band edges over many further k-points) on 16 vCPUs (Intel Xeon).", "r²SCAN+rVV10+SOC single point with band energies (16 atoms, 24 k-points, bands at 13 k-points): 47 min on 4 vCPUs (Intel Xeon).", "Together these used 58 vCPU-hours."]}}